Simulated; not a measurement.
{"formula": "C12H13NO3", "space_group": "P2_1", "property": "spin–orbit splittings at the band edges", "method": {"name": "r²SCAN with spin–orbit coupling", "program": "dft", "known_error": "In our tests on 11 semiconductors with no atom heavier than tellurium, r²SCAN's split-off energies were typically 5% under the measured ones (in Carrier and Wei, arXiv:cond-mat/0403409), while its gaps are usually too narrow, and its spin splittings have had only one test against measurement (Sakano et al., arXiv:1205.3005)."}, "notes": ["The bands, and so the gap, were made self-consistent with spin–orbit coupling, with no atom moved.", "Coordinates of k are in the reciprocal axes of the conventional cell.", "The remaining notes are on the crystal's structure and ground state.", "In a crystal of molecules, the gap in r²SCAN+rVV10 was typically 35 to 45% narrower than by G₀W₀ in our tests."], "values": {"r²SCAN_gap_without_the_coupling_eV": 3.42, "r²SCAN_gap_with_the_coupling_eV": 3.42, "valence_top_at": "Γ", "conduction_bottom_at": "zone-boundary point k = (0.5, 0, 0)", "valence_spin_splitting_meV": 0, "valence_spin_splitting_coefficient_α_eV_Å": "under 0.05", "conduction_spin_splitting_meV": 0, "conduction_spin_splitting_coefficient_α_eV_Å": "under 0.05"}, "structure": {"cell": {"a": 7.295, "b": 6.388, "c": 11.036, "beta": 93.79}, "sites": [["C", "2a", 0.0613, 0, 0.4741], ["C", "2a", 0.0836, 0.5179, 0.6332], ["C", "2a", 0.1145, 0.0362, 0.0303], ["C", "2a", 0.1588, 0.1446, 0.2511], ["C", "2a", 0.1624, 0.0543, 0.9108], ["C", "2a", 0.1976, 0.1651, 0.1199], ["C", "2a", 0.2718, 0.7671, 0.2658], ["C", "2a", 0.2838, 0.9869, 0.319], ["C", "2a", 0.2906, 0.2029, 0.88], ["C", "2a", 0.3283, 0.3115, 0.0888], ["C", "2a", 0.3781, 0.9622, 0.544], ["C", "2a", 0.3738, 0.3318, 0.9691], ["H", "2a", 0.0122, 0.923, 0.0538], ["H", "2a", 0.0994, 0.9529, 0.8412], ["H", "2a", 0.1304, 0.7108, 0.259], ["H", "2a", 0.173, 0.2962, 0.2971], ["H", "2a", 0.3251, 0.7639, 0.176], ["H", "2a", 0.3228, 0.2215, 0.7862], ["H", "2a", 0.3747, 0.0974, 0.6042], ["H", "2a", 0.3512, 0.6598, 0.3252], ["H", "2a", 0.3526, 0.8216, 0.5965], ["H", "2a", 0.3945, 0.411, 0.1583], ["H", "2a", 0.4245, 0.0456, 0.3176], ["H", "2a", 0.4725, 0.4498, 0.9461], ["H", "2a", 0.5113, 0.952, 0.5054], ["O", "2a", -0.0112, 0.4929, 0.4218], ["O", "2a", 0.0318, 0.5798, 0.7411], ["O", "2a", 0.2423, 0.475, 0.62], ["N", "2a", 0.2365, 0.9886, 0.446]], "relaxed_in": "r²SCAN+rVV10", "starting_structure": "a measured one from the Crystallography Open Database"}, "ground_state": {"method": "r²SCAN+rVV10", "program": "dft", "energy_above_hull_meV_per_atom": 186, "magnetic_order": "none"}, "notes_on_the_results": {"notes": ["Without the coupling, neither edge is a threefold level that lies clear of the other bands, so no split-off energy is given.", "Spins at the valence edge: the band's two branches lie within 1 meV of each other. Near Γ they have no splitting that is linear in k, or one with a coefficient under 0.05 eV Å.", "Spins at the conduction edge: the band's two branches lie within 1 meV of each other. Near the zone-boundary point k = (0.5, 0, 0) they have no splitting that is linear in k, or one with a coefficient under 0.05 eV Å.", "The remaining notes are on the crystal's structure and ground state.", "Its volume ends 7% smaller than in the measured structure from which it began. The calculation leaves out thermal and zero-point expansion."]}, "run_times": {"this_property": ["r²SCAN single point, 2 runs (58 atoms): 9 s (18 k-points) and 18 s (80 k-points) on 16 vCPUs (AMD EPYC).", "r²SCAN single point with band energies, 3 runs (58 atoms, 18 k-points): from 12 s (bands at 10 k-points) to 34 s (bands at 73 k-points) on 16 vCPUs (AMD EPYC), summing to 63 s.", "r²SCAN+SOC single point with band energies (58 atoms, 18 k-points, with a search for the band edges over many further k-points): 2.0 min on 16 vCPUs (AMD EPYC).", "Together these used 56 vCPU-minutes."]}}